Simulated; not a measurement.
{"formula": "XeF4", "space_group": "P2_1/c", "property": "band gap under pressure", "method": {"name": "r²SCAN+rVV10, from cells of slightly less and more volume with the shape and atoms relaxed, at 0 K", "program": "dft", "known_error": "In our tests of r²SCAN on nine mostly stiff crystals without moments, the gap's dE/d ln V was on average 1.0 eV from the measured one and its dE/dP 7 meV per GPa, though a soft crystal's error per GPa can be many times that."}, "notes": ["Its molecules, chains or layers are only weakly bound to one another, so the modulus, and any slope per GPa, is rough.", "The slopes leave out spin–orbit coupling, which can change them.", "The remaining notes are on the crystal's structure and ground state.", "In a crystal of molecules, the gap in r²SCAN+rVV10 was typically 35 to 45% narrower than by G₀W₀ in our tests.", "With spin–orbit coupling a gap in r²SCAN+rVV10 is usually too narrow, so it needn't be nearer the real one than the gap without."], "structure": {"cell": {"a": 4.736, "b": 5.717, "c": 6.767, "beta": 121.34}, "sites": [["Xe", "2a", 0, 0, 0], ["F", "4e", 0.0575, 0.0217, 0.3087], ["F", "4e", 0.4246, 0.6646, 0.6361]], "relaxed_in": "r²SCAN+rVV10", "starting_structure": "a calculated one from the Materials Project"}, "values": {"gap_slope_with_pressure_meV_per_GPa": -107, "gap_slope_with_log_volume_eV": 1.96, "least_direct_gap_slope_with_log_volume_eV": 1.12, "hydrostatic_bulk_modulus_GPa": 18.4}, "ground_state": {"method": "r²SCAN+rVV10", "program": "dft", "energy_above_hull_meV_per_atom": 0, "band_gap_eV": 3.65, "band_gap_with_spin_orbit_eV": 3.43, "magnetic_order": "none"}, "notes_on_the_results": {"notes": ["With 2% less and more volume (steps of 0.02 in ln V), and the shape and atoms relaxed, the pressure changes by +0.39 and −0.34 GPa, which is a bulk modulus of 18.4 GPa. Each 1% of volume changes a by 0.32%, b by 0.25% and c by 0.38%, and the angles too.", "The r²SCAN+rVV10 gap changes by −40 meV when squeezed and by +38 meV when stretched, so dE/d ln V is 1.96 eV and dE/dP is −106.7 meV per GPa.", "The least direct gap changes by −23 meV when squeezed and by +22 meV when stretched, so its dE/d ln V is 1.12 eV and its dE/dP is −61.2 meV per GPa."]}, "run_times": {"this_property": ["r²SCAN+rVV10 relaxation in a fixed cell, 9 runs (10 atoms, 240 k-points): from 8 s to 13 s (both of those: 3 steps) on 16 vCPUs (AMD EPYC), summing to 90 s.", "r²SCAN+rVV10 single point with band energies, 3 runs (10 atoms, 60 k-points, bands at 72 k-points): 10 to 11 s each on 4 vCPUs (AMD EPYC), summing to 31 s.", "Together these used 26 vCPU-minutes."]}}